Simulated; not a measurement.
{"formula": "Mg2Zn4Ga5", "space_group": "Immm", "property": "electric field gradients and quadrupole couplings", "method": {"name": "r²SCAN", "program": "dft", "known_error": "In our tests on 74 crystals, 83 quadrupole couplings of various elements lay typically 10% from the measured ones, and within 25% four times in five, though small ones can be far off."}, "notes": ["The gradients are for atoms at rest. Vzz is the tensor's principal value of largest size. A coupling is the size of eQVzz/h, for the isotope's tabulated quadrupole moment Q (Stone, IAEA, INDC(NDS)-0833, 2021). A site's number counts its element's sites in the structure's order."], "caution": "Some of these results are doubtful; see the notes after them.", "values": {"sites": {"Mg": {"Vzz_1e21_V_per_m2": 0.54, "asymmetry": 0.02, "isotope": "25Mg", "quadrupole_coupling_size_MHz": 2.59, "highest_NQR_line_MHz": 0.777}, "Zn": {"Vzz_1e21_V_per_m2": 1.94, "asymmetry": 0.66, "isotope": "67Zn", "quadrupole_coupling_size_MHz": 5.71, "highest_NQR_line_MHz": 1.6}, "Ga1": {"Vzz_1e21_V_per_m2": 3.63, "asymmetry": 0.69, "Vzz_axis": "along b", "isotope": "69Ga", "quadrupole_coupling_size_MHz": 15.0, "highest_NQR_line_MHz": 8.08}, "Ga2": {"Vzz_1e21_V_per_m2": -4.23, "asymmetry": 0.32, "Vzz_axis": "along a (towards a neighbouring Ga)", "isotope": "69Ga", "quadrupole_coupling_size_MHz": 17.5, "highest_NQR_line_MHz": 8.9}}}, "structure": {"cell": {"a": 5.067, "b": 7.812, "c": 9.568}, "sites": [["Mg", "4i", 0, 0, 0.1634], ["Zn", "8l", 0, 0.3315, 0.2573], ["Ga", "2b", 0, 0.5, 0.5], ["Ga", "8n", 0.2506, 0.3265, 0]], "relaxed_in": "r²SCAN", "starting_structure": "a calculated one from the Alexandria database"}, "ground_state": {"method": "r²SCAN", "program": "dft", "energy_above_hull_meV_per_atom": 121, "magnetic_order": "none"}, "notes_on_the_results": {"notes": ["By Löwdin's projections, Ga1's p orbital along the axis of Vzz holds 0.74 electrons, and the two across it 1.11 each on average; Ga2's p orbital along the axis of Vzz holds 0.78 electrons, and the two across it 0.88 each on average. These counts move charge from anions to cations, so they compare only between sites with like neighbours, and to about 0.03 electron. In our tests such counts followed large changes of a gradient, but not always those of about 10%.", "At Mg and Zn, a coarser mesh of k-points may change the gradient by up to a quarter, or by 0.04 × 10²¹ V/m² where it is small."]}, "run_times": {"this_property": ["r²SCAN single point with electric field gradients, 2 runs (11 atoms): 10 s (540 k-points) and 17 s (1,215 k-points) on 16 vCPUs (AMD EPYC).", "r²SCAN single point (11 atoms, 540 k-points): 15 s on 16 vCPUs (AMD EPYC).", "Together these used 11 vCPU-minutes."]}}